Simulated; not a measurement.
{"formula": "Y3Co6Al2", "space_group": "Im-3m", "property": "magnetic ground state among collinear orders", "method": {"name": "r²SCAN", "program": "dft", "known_error": "On metals of V to Ni other than oxides and halides in our tests, it told rightly whether a magnet has a net moment or is an antiferromagnet in 82 of 96, made strong magnets' net moments 14% too large on average, and gave moments to 13 of 22 that have no magnetic order. Its competing phases and elements may have used any of our builds. Put on one zero, their energies agreed within 0.13 meV per atom in nine of ten, but about one magnetic run in fifty ended in another state."}, "notes": ["The moments are spins alone, and a site's is that within a sphere whose radius is about 0.4 of its atom's shortest bond.", "Moments that are too large can reverse the polarisation's sign, as they do in iron.", "r²SCAN puts the magnetic metals Cr, Fe and Co too low in energy beside many of their compounds, so one that has been made can seem unstable, most of all where that element is among its competing phases.", "In our tests r²SCAN made most magnetic metals' net moments too large, a few by over half. A weak moment can be several times too large, and even a large one may not be real."], "caution": "Some of these results are doubtful; see the notes after them.", "structure": {"cell": {"a": 8.911}, "sites": [["Y", "12e", 0.2885, 0, 0], ["Co", "24h", 0, 0.3374, 0.3374], ["Al", "8c", 0.25, 0.25, 0.25]], "relaxed_in": "r²SCAN", "starting_structure": "a guess, made by putting other elements into another crystal's structure, and relaxing or resizing it with learned potentials"}, "values": {"magnetic_order": "ferromagnetic", "kind_of_order_is_decided_in_this_method": true, "net_moment_μB_per_formula_unit": 6.65, "magnetisation_T": 0.44, "site_moments_μB": {"Y": -0.13, "Co": 1.41, "Al": -0.07}, "spin_polarisation_at_fermi_level_percent": -41, "list_of_orders": [{"order": "parallel spins", "energy_meV_per_magnetic_atom": 0}, {"order": "spins opposed in 1/4 of the Co–Co pairs at 2.57 Å, 1/3 at 2.90 Å and half at 4.25 Å", "energy_meV_per_magnetic_atom": 58}, {"order": "spins opposed in 1/3 of the Co–Co pairs at 2.57 Å, half at 2.90 Å and 2/3 at 4.25 Å", "energy_meV_per_magnetic_atom": 65}, {"order": "spins opposed in 1/3 of the Co–Co pairs at 2.57 Å, half at 2.90 Å and 1/3 at 4.25 Å", "energy_meV_per_magnetic_atom": 70}, {"order": "spins opposed in all of the Co–Co pairs at 2.57 Å, none at 2.90 Å and none at 4.25 Å (1.0 μB on Co)", "energy_meV_per_magnetic_atom": 251}]}, "ground_state": {"method": "r²SCAN", "program": "dft", "energy_above_hull_meV_per_atom": 26}, "notes_on_the_results": {"notes": ["By their coarse meshes of k-points, the list's energies can be several meV off.", "The polarisation is averaged over about 0.1 eV, and is negative since it favours the minority spin.", "This is the lowest state found from 12 collinear starts. The list's distances and energies, per Co, are from rougher runs with fewer k-points, on the structure relaxed from parallel spins. With the two compared states relaxed and with the full k-points, the best other state of short period (spins opposed in 1/3 of the pairs at 2.57 Å, half at 2.90 Å and 2/3 at 4.25 Å) lies 55 meV per Co higher. An order that turns over less often, as with two layers up and two down, or unevenly, as with one spin in four, lies closer to parallel spins, at +52 meV per Co with the full k-points, but isn't counted as the best other state. The list leaves out further states, from +82 up."]}}